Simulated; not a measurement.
{"formula": "La2O3", "space_group": "P-3m1", "property": "the elastic constants, and the bulk, shear and Young's moduli", "method": {"name": "small strains, starting from the crystal as relaxed in r²SCAN+rVV10", "program": "our DFT code", "run_in": "r²SCAN+rVV10", "as_run": ["Our DFT code strained the relaxed crystal, in r²SCAN+rVV10."], "by_quantity": ["bulk modulus: r²SCAN+rVV10, Hill's mean"], "in_general": "The cell is strained slightly along each independent direction, its atoms are relaxed, and the elastic constants are read from the stresses, in the ground state's own method and magnetic order. The moduli are Hill's means for a dense polycrystal at 0 K. They say how a perfect crystal gives at first, and nothing of when it yields or breaks. Our DFT code, VASP or ABINIT gives the forces and stresses, and our own scripts fit the constants to them. Outside our DFT code they also relax the atoms, and they correct VASP's stress for its cutoff."}, "notes": ["Our DFT code strained the relaxed crystal, in r²SCAN+rVV10."], "caution": "Some of these results are doubtful; see the notes after them.", "values": {"bulk_modulus_in_GPa": 125, "shear_modulus_in_GPa": 46, "Young's_modulus_in_GPa": 122}, "structure": {"cell": {"a": 3.929, "c": 6.075}, "sites": [["La", "2d", "1/3", "2/3", 0.2451], ["O", "1a", 0, 0, 0], ["O", "2d", "1/3", "2/3", 0.6468]], "relaxed_in": "r²SCAN+rVV10", "starting_structure": "a calculated one from the Materials Project"}, "notes_on_the_results": {"notes": ["Elastic constants in GPa (atoms relaxed under strains of about 1%, x along a and y in the plane of a and b): C₁₁ = 219, C₁₂ = 131, C₁₃ = 88.8, C₃₃ = 134, C₄₄ = 67.8, C₁₄ = 29.4.", "A polycrystal, by Hill's mean: bulk modulus 125 GPa, shear modulus 45.6 GPa, Young's modulus 122 GPa, Poisson's ratio 0.34. The crystal is so anisotropic that the mean is only a rough guide, since Reuss's and Voigt's bounds put the shear modulus between 37.9 and 53.4 GPa."]}, "run_times": {"this_calculation": ["Our DFT code, r²SCAN+rVV10 relaxation in a fixed cell for the elastic constants (5 atoms, 288 k-points, 3 steps): 3 s on one H100 GPU.", "Our DFT code, r²SCAN+rVV10 relaxation in a fixed cell for the elastic constants, 3 runs (5 atoms, 288 k-points): from 6 s to 9 s (both of those: 4 steps) on 4 vCPUs, summing to 24 s.", "Together these used 96 vCPU-seconds and 3 s of an H100."]}}